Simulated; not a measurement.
{"formula": "EuZnGeS4", "space_group": "Fddd", "property": "relaxed structure and ground state", "method": {"name": "PBE", "program": "VASP 6.6.1", "in_general": "The crystal is relaxed with density functional theory in VASP, a plane-wave PAW code, using PBE, a GGA functional, with spin. DFT starts from a learned potential's guess (PET-MAD or PET-OMat) where that lies near the starting structure, and from the starting structure too where the guess goes far. A few collinear magnetic orders are tried wherever a moment survives, and the relaxation keeps the starting symmetry unless such an order lowers it. All this is at 0 K, for perfectly ordered crystals, without zero-point energy, spin–orbit coupling, a Hubbard U or long-range dispersion forces. VASP gives the energies, forces and stresses, and our own optimiser moves the atoms and the cell, with the stress corrected for the finite cutoff.", "caveats": ["The ground state's runs didn't search the filling of the open d or f shell, so a state of lower energy, perhaps with a gap, may have been missed.", "Its measured Zn–S and Ge–S bonds are about equally long, so Zn and Ge are probably mixed in the real crystal. Here they are ordered."]}, "caution": "Some of these results are doubtful; see the notes after them.", "structure": {"origin_choice": 2, "cell": {"a": 12.274, "b": 20.475, "c": 20.523}, "sites": [["Eu", "8a", 0.125, 0.125, 0.125], ["Eu", "8b", 0.125, 0.125, 0.625], ["Eu", "16g", 0.125, 0.125, 0.3696], ["Zn", "32h", 0.0871, 0.2965, 0.2469], ["Ge", "32h", 0.1307, 0.2601, 0.7531], ["S", "32h", 0.0087, -0.0009, 0.9106], ["S", "32h", 0.0068, 0.2505, 0.6667], ["S", "32h", 0.005, 0.3444, 0.4997], ["S", "32h", 0.0175, 0.0809, 0.751]], "relaxed_in": "PBE", "starting_structure": "a measured one from the Crystallography Open Database", "before_relaxation": {"space_group": "Fddd", "origin_choice": 2, "cell": {"a": 12.234, "b": 20.398, "c": 20.682}, "sites": [["Eu", "8a", 0.125, 0.125, 0.125], ["Eu", "8b", 0.125, 0.125, 0.625], ["Eu", "16g", 0.125, 0.125, 0.3732], ["Zn", "32h", 0.0862, 0.3041, 0.2498], ["Ge", "32h", 0.1241, 0.2625, 0.7505], ["S", "32h", 0.0007, 0, 0.9167], ["S", "32h", 0.0013, 0.2503, 0.667], ["S", "32h", 0.0044, 0.345, 0.4991], ["S", "32h", 0.0149, 0.0794, 0.7512]]}}, "values": {"volume_Å3_per_atom": 23.03, "density_g_per_cm3": 4.31, "formation_energy_eV_per_atom": -0.955, "band_gap_eV": 0.0, "magnetic_order": "antiferromagnetic", "net_spin_moment_μB_per_formula_unit": 0.0, "largest_atomic_spin_moment_μB": 6.72}, "measured": ["Measured at 296 K: a = 12.234 Å, b = 20.398 Å and c = 20.682 Å (Chi et al., RSC Advances, 2017; COD 7227463). The relaxed volume is 0.1% smaller. In the measured cell, the relaxed fractional coordinates put every atom within 0.17 Å of its measured place. One Zn atom's 4 nearest S in the measured crystal lie at a mean of 2.28 Å, and in the relaxed one the same atoms lie at a mean of 2.36 Å. Either the calculation or the measurement may be at fault, since published coordinates are often much less sure than the cell."], "notes_on_the_results": {"notes": ["Relaxed EuZnGeS₄: space group Fddd, 56 atoms in the primitive cell, 23.03 Å³ per atom, 4.31 g/cm³", "Neighbours: Eu1 has 8 S (4 at 3.08 and 4 at 3.11 Å). Eu2 and Eu3 have 8 S at 3.00 to 3.17 Å. Zn has 4 S (2 at 2.32, 1 at 2.34 and 1 at 2.45 Å) [ZnS₄, with angles of 97 to 128°]. Ge has 4 S at 2.22 to 2.37 Å [GeS₄ tetrahedron, angles 93 to 123°]. S1 has 2 Zn at 2.32 and 2.34 Å (76° apart) and 2 Eu at 3.01 and 3.11 Å. S2 has 2 Ge at 2.35 and 2.37 Å (87° apart) and 2 Eu at 3.07 and 3.17 Å. S3 and S4 have 1 Ge at 2.22 to 2.24 Å, 1 Zn at 2.32 to 2.45 Å (Ge–S–Zn 106 to 117°) and 2 Eu at 3.00 to 3.10 Å. The shortest Zn–Zn distance is 2.87 Å, Ge–Ge 3.24 Å, Zn–Ge 3.65 Å, Eu–Ge 3.81 Å and Eu–Zn 3.88 Å.", "This relaxation began from a learned potential's guess, far from the starting structure, from which the calculation couldn't be completed.", "Formation energy: −0.955 eV per atom, from bcc Eu (space group Im-3m, antiferromagnetic in PBE), hcp Zn (space group P6_3/mmc), Ge (space group Fd-3m) and orthorhombic S₈ (space group Fddd).", "Magnetism: undecided, since the lowest states are too close to rank with confidence. One has a net moment of 3.4 μB per formula unit, and the results here are for another, which is antiferromagnetic, with no net moment. Spins are opposed in all of the Eu1–Eu3 pairs at 5.02 Å and in all of the Eu2–Eu3 pairs at 5.24 Å. The spins form alternating (001) layers, 5.1 Å apart. The pairs that S bridges at over 140° are Eu–S–Eu at 5.97 Å (146 to 154°), all parallel. The moments within atomic spheres, whose radii are about 0.4 of each atom's shortest bond and so grow with it, are Eu1 ±6.67, Eu2 ±6.72, Eu3 ±6.68 μB. A doubled cell would be over our limit of 80 atoms, so spins that are one cell apart were parallel in every start.", "This is the lowest state found from seven collinear starts. On the structure relaxed from parallel spins, rougher runs with fewer k-points give the states these energies in meV per Eu, by the share of pairs that are opposed: this order (all of Eu1–Eu3 at 5.03 Å, all of Eu2–Eu3 at 5.25 Å, none of Eu1–Eu3 at 5.97 Å and none of Eu2–Eu3 at 5.97 Å), −9.1; none of Eu1–Eu3 at 5.03 Å, all of Eu2–Eu3 at 5.25 Å, none of Eu1–Eu3 at 5.97 Å and all of Eu2–Eu3 at 5.97 Å, −9.0; all of Eu1–Eu3 at 5.03 Å, none of Eu2–Eu3 at 5.25 Å, none of Eu1–Eu3 at 5.97 Å and all of Eu2–Eu3 at 5.97 Å, −8.9; all of Eu1–Eu3 at 5.03 Å, all of Eu2–Eu3 at 5.25 Å, all of Eu1–Eu3 at 5.97 Å and all of Eu2–Eu3 at 5.97 Å, −8.7; parallel, 0. With each relaxed and with the full k-points, this state lies 3.9 meV per Eu below parallel spins. The list leaves out further states, from −8.4 up.", "Band gap (PBE): none, or under 0.05 eV, as the valence and conduction bands touch or nearly do. The density of states at the Fermi level, averaged over about 0.1 eV, is 0.73 per eV per atom. But PBE puts europium's filled 4f states too high, which often closes a gap. The electrons here nearly fill whole bands, so the real crystal may well be a semiconductor."], "on_the_method": {"caveats": ["The density of states at the Fermi level, averaged over about 0.1 eV, is 0.73 per eV per atom. But PBE puts europium's filled 4f states too high, which often closes a gap."]}}, "run_times": {"this_calculation": ["The learned potential PET-OMat, first guess at the structure, which DFT may not use (56 atoms): 8 s on 4 vCPUs (Intel Xeon).", "VASP, PBE single point, 13 runs (56 atoms, spin-polarised): from 55 min (4 k-points, light settings) to 6.4 h (45 k-points) on 32 vCPUs, summing to 53 h.", "The learned potential PET-OMat, finite-difference Hessian to precondition DFT's relaxation, 5 runs (56 atoms): 13 to 22 s each on 4 vCPUs, summing to 93 s.", "VASP, PBE relaxation, 2 runs (56 atoms, 16 k-points, spin-polarised, 6 steps): 5.5 to 5.8 h each on 32 vCPUs (AMD EPYC).", "VASP, PBE relaxation, unfinished, 3 runs (56 atoms, spin-polarised): from 5.0 h to 10 h (both of those: 16 k-points) on 32 vCPUs (AMD EPYC), summing to 25 h.", "VASP, PBE single point with band energies (56 atoms, 45 k-points, bands at 48 k-points, spin-polarised): 8.8 h on 32 vCPUs (AMD EPYC).", "Together these used 3127 vCPU-hours."]}}